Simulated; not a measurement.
{"formula": "Cu2Au5Zn", "space_group": "I4/mmm", "property": "orbital make-up of the electronic states", "method": {"name": "r²SCAN, with Löwdin's projections of the states", "program": "our DFT code", "known_error": "In our tests on 61 crystals, our DFT code and VASP agreed within 0.05 eV on a centre and 1 point on a share nine times in ten, but another choice of orbitals often changes a share by 10 to 60% of itself, and typically moves a centre by 0.1 eV, or by 0.3 for an early metal's d and 0.7 for a metal's p."}, "notes": ["Our DFT code projects the states on free atoms' orbitals, made orthogonal by Löwdin's method, and our own script averages over energy, so counts and shares are approximate.", "A shell's centre is the mean energy of the middle 80% of its filled states, over all its element's atoms, and its marks are the means around their 10% and 90% points. Its count includes its share of the bonds, so a formally empty shell has one too.", "In our tests against measurement (in arXiv:1505.05245 and arXiv:2007.11150), r²SCAN put the d states of Zn and Cd 1.6 to 3.2 eV too high.", "Energies are from the Fermi level, and states are counted down to −12 eV, or −17 for Zn 3d. A shell may have gaps between its marks, so its centre is a mean and needn't be a level. Weight in a distant band can pull a mark far out, and the centre too.", "Densities of states are of both spins, and are converged to about 5%, except beside narrow peaks and in dips. Those at the Fermi level are averaged over about 0.1 eV, so beside a steep edge they take in its tail.", "These states are calculated without spin–orbit coupling, which would split Au 5d."], "caution": "Some of these results are doubtful; see the notes after them.", "structure": {"cell": {"a": 5.7, "c": 7.733}, "sites": [["Cu", "4c", 0, 0.5, 0], ["Au", "2a", 0, 0, 0], ["Au", "8f", 0.25, 0.25, 0.25], ["Zn", "2b", 0, 0, 0.5]], "relaxed_in": "r²SCAN", "starting_structure": "a calculated one from the Alexandria database"}, "values": {"filled_shells": {"Cu 3d": {"electrons_per_atom": 9.8, "centre_eV": -2.5, "lower_mark_eV": -4.2, "upper_mark_eV": -1.9}, "Au 5d": {"electrons_per_atom": 9.8, "centre_eV": -4.8, "lower_mark_eV": -6.7, "upper_mark_eV": -2.6}, "Zn 3d": {"electrons_per_atom": 10.0, "centre_eV": -7.72, "lower_mark_eV": -8.0, "upper_mark_eV": -6.8}}, "states_at_the_fermi_level_per_eV_per_atom": 0.29, "mean_states_per_eV_per_atom_in_ranges_from_the_fermi_level": {"−1.5 to 0 eV": 0.3, "−0.3 to 0 eV": 0.29, "0 to 0.3 eV": 0.32, "0 to 1.5 eV": 0.27}, "shares_at_the_fermi_level_percent": {"Au 5d": 21, "Cu 3d": 8, "the rest": 71}, "states_at_the_fermi_level_per_eV_per_atom_of_its_element": {"Cu 3d": 0.092, "Au 5d": 0.096, "Zn 3d": 0.004}}, "ground_state": {"method": "r²SCAN", "program": "our DFT code", "energy_above_hull_meV_per_atom": 37, "magnetic_order": "none"}, "notes_on_the_results": {"notes": ["Within 1.5 eV of the Fermi level the density of states, per eV and atom and averaged over about 0.1 eV, is highest (0.37) at the lower end of that range. Within 1.5 eV of the Fermi level it is lowest (0.22) at +0.60 eV.", "The rest of the states lies in shells that aren't named, such as most elements' outer s, or in no orbital, as between the atoms. At the Fermi level it is so large that the named shells are a poor description. Most metals' empty p shells aren't projected on, so their neighbours' counts and shares take in part of that weight."]}, "run_times": {"this_property": ["Our DFT code, r²SCAN single point with density of states (8 atoms, 9×9×9 k-mesh, 16×16×16 k-mesh for the density of states): 19 s on 16 vCPUs (AMD EPYC)."]}}